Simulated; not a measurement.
{"formula": "Na2TlIn3I6", "space_group": "C2/m", "property": "electric field gradients and quadrupole couplings", "method": {"name": "r²SCAN+rVV10", "program": "dft", "known_error": "In our tests on 74 crystals, 83 quadrupole couplings of various elements lay typically 10% from the measured ones, and within 25% four times in five, though small ones can be far off."}, "notes": ["The gradients are for atoms at rest. Vzz is the tensor's principal value of largest size. A coupling is the size of eQVzz/h, for the isotope's tabulated quadrupole moment Q (Stone, IAEA, INDC(NDS)-0833, 2021). A site's number counts its element's sites in the structure's order.", "Spin–orbit coupling is left out, which can move the gradients at and beside Tl, In and I. In our tests it moved some heavy elements' by next to nothing, and Bi's in Bi₂Se₃ by over half.", "We haven't compared a gradient at Tl with measurement, so the known error doesn't cover it.", "The remaining notes are on the crystal's structure and ground state.", "Without spin–orbit coupling, the gap in r²SCAN+rVV10 of a halide of Tl or Pb is typically about 10% too narrow.", "With spin–orbit coupling a gap in r²SCAN+rVV10 is usually too narrow, so it needn't be nearer the real one than the gap without."], "caution": "Some of these results are doubtful; see the notes after them.", "values": {"sites": {"Na": {"Vzz_1e21_V_per_m2": -0.24, "asymmetry": 0.3, "isotope": "23Na", "quadrupole_coupling_size_MHz": 0.615, "highest_NQR_line_MHz": 0.312}, "Tl": {"Vzz_1e21_V_per_m2": 6.19, "asymmetry": 0.36}, "In1": {"Vzz_1e21_V_per_m2": 2.87, "asymmetry": 0.16, "isotope": "115In", "quadrupole_coupling_size_MHz": 53.6, "highest_NQR_line_MHz": 8.91}, "In2": {"Vzz_1e21_V_per_m2": -1.8, "asymmetry": 0.48, "isotope": "115In", "quadrupole_coupling_size_MHz": 33.6, "highest_NQR_line_MHz": 5.49}, "I1": {"Vzz_1e21_V_per_m2": 5.82, "asymmetry": 0.4, "Vzz_axis": "along its bonds to In and Tl", "isotope": "127I", "quadrupole_coupling_size_MHz": 96.8, "highest_NQR_line_MHz": 28.2}, "I2": {"Vzz_1e21_V_per_m2": 2.51, "asymmetry": 0.87, "Vzz_axis": "at 64° to its shortest bond (to Na)", "isotope": "127I", "quadrupole_coupling_size_MHz": 41.8, "highest_NQR_line_MHz": 11.3}, "I3": {"Vzz_1e21_V_per_m2": -4.13, "asymmetry": 0.37, "Vzz_axis": "towards a neighbouring Na", "isotope": "127I", "quadrupole_coupling_size_MHz": 68.7, "highest_NQR_line_MHz": 20.1}}}, "structure": {"cell": {"a": 20.803, "b": 4.733, "c": 9.664, "beta": 103.4}, "sites": [["Na", "4i", 0.3289, 0, 0.6615], ["Tl", "2a", 0, 0, 0], ["In", "2c", 0, 0, 0.5], ["In", "4i", 0.3364, 0, 0.1697], ["I", "4i", 0.1728, 0, 0.1052], ["I", "4i", 0.172, 0, 0.5732], ["I", "4i", 0.4856, 0, 0.7405]], "relaxed_in": "r²SCAN+rVV10", "starting_structure": "a calculated one from the Alexandria database"}, "ground_state": {"method": "r²SCAN+rVV10", "program": "dft", "energy_above_hull_meV_per_atom": 47, "magnetic_order": "none"}, "notes_on_the_results": {"notes": ["By Löwdin's projections, I1's p orbital along the axis of Vzz holds 1.72 electrons, and the two across it 1.82 each on average; I2's p orbital along the axis of Vzz holds 1.80 electrons, and the two across it 1.83 each on average; I3's p orbital along the axis of Vzz holds 1.82 electrons, and the two across it 1.73 each on average. These counts move charge from anions to cations, so they compare only between sites with like neighbours, and to about 0.03 electron. In our tests an imbalance of under 0.2 electron followed the gradient poorly.", "Where the asymmetry is near 1, Vzz's sign and axis say little."]}, "run_times": {"this_property": ["r²SCAN+rVV10 single point with electric field gradients (12 atoms, 96 k-points): 17 s on 16 vCPUs (Intel Xeon).", "r²SCAN+rVV10 single point (12 atoms, 96 k-points): 28 s on 16 vCPUs (Intel Xeon).", "Together these used 12 vCPU-minutes."]}}